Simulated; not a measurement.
{"material": "amorphous SiO₂/largely crystalline HfO₂ with an oxide layer of 75% Sc and 25% Gd", "family": "dipole layers between amorphous silica and largely crystalline hafnia", "design": {"dopant": "Sc", "codopant": "Gd", "share": 25}, "added_cations_1e14_per_cm2": {"Gd": 1.81, "Sc": 5.44}, "method": "Learned potentials made this structure. NEP89 quenched the two films, and PET-MAD relaxed them, and then, with every mass set to 25 u, melted the middle of the stack at 5000 K, held it at 3200 K for 4.5 ps, cooled it to 1400 K in 9 ps and then to 100 K, and relaxed it. r²SCAN in VASP at 420 eV (PAW, Γ point, dipole correction) then relaxed it for up to 12 steps, towards 0.12 eV/Å. Atoms tagged 0 stayed where the potentials put them, and those tagged 2 moved as one body. A threshold shift is the vacuum step of a blank, which is the same stack with a layer of HfO₂, less this stack's. The learned potential is poor for open 4f shells, so it melted Y in place of Gd, and only the DFT relaxation tells the two apart. There Gd is trivalent, with its 4f electrons held in the core, so their levels are left out of the gap. Our DFT code has no PAW file of Eu, Gd or Yb with 4f in the core, so VASP calculated these cells. The undoped ones are our DFT code's.", "check_against_measurements": "This method missed its check: for six elements, differences between mean shifts were 0.32 V off, where 0.25 was allowed and predicting no change gives 0.44. That supports a large change's direction, and not its size. The other quantities are unchecked. Measured with Gd alone, in other stacks: about −0.35 V from a cap of unknown dose, though +0.11 V without the gate's silicon overlayer (Caraveo-Frescas et al., Applied Physics Letters, 2012). Measured with Sc alone, in other stacks: −0.05 V for a whole film of its oxide, with fixed charge taken out (Adachi et al., ECS Transactions 11(4), 157, 2007).", "limits": "There is no silicon channel, gate metal or fixed charge, and the layer was put at the interface by hand. The potentials have no explicit long-range electrostatics. PET-MAD's energies favour large dipoles more than r²SCAN's do, so it probably exaggerates differences between layers. The slab's free faces can set its gap. The melt's height is fixed by an assumed volume for each oxide, which the added thickness mostly repeats.", "note": "This is one small glass. Its step scatters from glass to glass by 0.6 to 1.2 V, depending on the layer, so only the mean of many is a prediction. A state's shares are of its weight inside VASP's PAW spheres, and another division would give other shares.", "zero_of_the_shifts": "The blank only adds HfO₂ to HfO₂, which should shift nothing, yet its vacuum step lies 0.26 ± 0.05 V from that of the stack with no layer, for an unknown cause. So the zero of these shifts is unsure by about that much, and those from the blank were mostly more negative than the measured ones.", "threshold_shift_of_all_cells_V": {"mean": -0.302, "standard_error": 0.073, "cells": 128, "mean_from_the_stack_with_no_layer": -0.037}, "r2SCAN": {"vacuum_step_hafnia_less_silica_eV": -0.155, "slab_gap_eV": 3.827, "highest_filled_state_shares": {"O": 0.94, "Si": 0.0, "Hf": 0.06, "Sc": 0.0, "Gd": 0.0}, "lowest_empty_state_shares": {"O": 0.1, "Si": 0.01, "Hf": 0.14, "Sc": 0.65, "Gd": 0.1}, "threshold_shift_V": -1.227, "largest_force_left_eV_per_angstrom": 0.118, "dopants": {"Gd": {"effective_coordination_number": 5.66, "oxygen_bond_angstrom": 2.35, "share_of_its_oxygens_on_Si": 0.17, "share_of_its_oxygens_on_Hf": 0.75}, "Sc": {"effective_coordination_number": 4.54, "oxygen_bond_angstrom": 2.054, "share_of_its_oxygens_on_Si": 0.55, "share_of_its_oxygens_on_Hf": 0.5}}, "Si_O_Si_bridges": 42, "oxygens_on_one_Si": 12, "O_O_bonds": 0}, "structure_from_the_learned_potentials": {"cell_angstrom": [10.5, 10.5, 29.0], "elements": "O O O O O O O O Si O Si O O O Si O Si O O Si O Si O O Si Si Si O O O Si O O O Si O Si O O O Si O O O O O O O O Si Si Si Si O Si O O O O Si O O Si O Si O Si O O O Si Si Hf O O Hf Hf O O O O Hf O O O O O Hf O Hf O O O O Hf O O Hf O Hf O Hf O O O O O O Hf O O O O Hf Hf Hf O Hf O O Hf O O O Hf O Hf O O O Hf Hf O O Hf O Hf O O O Hf O Hf O Sc O Gd Sc Sc O O O Sc Sc O O O O O O O Sc Gd O", "tags": "00101010110110110010100000011110010101010110100010100010111100111010101121212222121221211112112121121212221122221211212211212212212211211112121111111111111111111111", "positions_angstrom": [[5.346, 7.885, 5.613], [6.791, 5.822, 6.013], [6.658, 8.597, 9.6], [0.037, 2.566, 6.829], [6.468, 6.694, 12.31], [3.437, 4.273, 8.247], [9.921, 4.722, 9.839], [1.665, 0.792, 5.86], [3.497, 8.812, 11.303], [6.046, 0.568, 10.131], [1.586, 2.216, 6.623], [7.335, 5.118, 10.111], [10.018, 8.007, 10.943], [2.336, 8.826, 7.359], [7.208, 10.18, 9.448], [0.054, 10.39, 12.053], [7.77, 0.373, 6.461], [4.191, 5.452, 5.989], [5.775, 4.187, 12.026], [1.474, 7.513, 7.835], [4.392, 3.291, 14.221], [8.383, 5.905, 6.283], [7.542, 0.557, 8.057], [5.347, 9.317, 7.809], [9.937, 8.491, 6.073], [5.214, 8.133, 8.924], [2.143, 9.734, 5.998], [0.112, 3.579, 12.24], [4.345, 8.232, 12.508], [1.522, 7.131, 9.388], [9.348, 9.396, 11.545], [5.153, 6.782, 8.008], [8.458, 3.424, 8.148], [8.451, 8.974, 12.795], [2.932, 2.97, 9.062], [3.637, 10.402, 11.108], [5.375, 6.476, 6.411], [6.175, 8.519, 14.232], [8.534, 5.994, 7.908], [1.995, 8.335, 11.626], [9.028, 3.075, 6.65], [5.007, 8.207, 16.541], [9.142, 1.159, 13.818], [8.937, 9.77, 6.162], [1.026, 5.817, 11.582], [9.098, 7.178, 5.536], [3.725, 9.862, 5.557], [1.899, 6.135, 7.056], [8.561, 10.171, 10.345], [8.52, 4.809, 9.018], [5.395, 7.377, 13.351], [2.922, 4.879, 6.817], [5.168, 9.394, 6.18], [10.449, 7.977, 7.527], [5.39, 9.374, 15.43], [0.84, 8.941, 5.294], [4.001, 8.098, 9.939], [1.515, 1.228, 13.932], [4.092, 10.105, 14.851], [0.122, 0.472, 13.58], [6.382, 10.398, 5.747], [2.355, 1.893, 8.009], [0.971, 7.331, 10.883], [4.057, 2.262, 9.962], [5.503, 2.961, 13.102], [8.192, 1.866, 5.953], [4.72, 1.086, 10.849], [2.261, 3.598, 6.025], [1.769, 3.549, 10.095], [8.988, 4.465, 5.798], [0.585, 4.326, 10.884], [7.001, 5.237, 11.716], [3.969, 2.474, 23.281], [9.768, 2.961, 18.569], [2.68, 4.227, 23.651], [3.176, 6.245, 15.88], [1.304, 4.226, 22.182], [0.182, 9.476, 21.885], [7.961, 5.969, 21.691], [7.956, 9.471, 21.69], [6.88, 3.888, 19.92], [3.966, 9.474, 23.282], [1.822, 2.793, 17.799], [5.435, 5.975, 21.884], [5.12, 7.724, 23.702], [9.49, 5.457, 17.053], [2.708, 9.474, 21.699], [7.857, 6.556, 17.015], [1.504, 4.245, 20.086], [8.966, 3.455, 16.806], [4.609, 2.324, 18.402], [7.926, 7.723, 23.643], [9.383, 0.443, 19.348], [2.154, 7.925, 15.55], [1.303, 7.727, 22.183], [6.979, 9.459, 18.126], [2.675, 0.724, 23.653], [5.421, 8.1, 18.6], [3.958, 4.619, 19.383], [3.972, 5.974, 23.279], [1.816, 0.865, 19.809], [6.555, 4.226, 22.176], [6.183, 6.26, 18.145], [10.366, 7.727, 23.706], [5.122, 4.225, 23.704], [2.678, 7.727, 23.655], [9.762, 3.736, 14.912], [6.739, 0.777, 19.99], [9.214, 9.474, 23.274], [2.711, 5.978, 21.698], [0.184, 2.476, 21.885], [5.43, 9.476, 21.886], [7.23, 6.196, 15.101], [9.216, 2.475, 23.275], [5.892, 0.72, 18.106], [0.558, 1.064, 17.968], [5.118, 0.725, 23.706], [2.838, 2.807, 19.485], [7.924, 0.727, 23.639], [10.364, 0.725, 23.703], [2.396, 6.007, 19.553], [4.312, 9.988, 18.686], [7.927, 4.227, 23.652], [6.706, 7.977, 20.124], [6.547, 0.726, 22.174], [7.958, 2.483, 21.691], [2.469, 9.345, 19.484], [0.187, 5.977, 21.89], [10.369, 4.224, 23.705], [1.067, 9.468, 18.024], [1.301, 0.726, 22.181], [9.216, 5.973, 23.277], [7.289, 2.206, 17.837], [1.332, 7.71, 20.086], [6.55, 7.726, 22.173], [4.437, 4.699, 16.57], [5.685, 4.179, 18.367], [3.722, 7.605, 19.448], [10.234, 6.727, 14.452], [2.71, 2.472, 21.699], [8.322, 9.163, 19.561], [5.432, 2.476, 21.886], [8.244, 2.224, 19.663], [6.867, 3.025, 14.019], [2.166, 9.923, 15.145], [7.134, 4.375, 16.786], [0.271, 7.584, 16.777], [8.433, 7.406, 14.02], [8.814, 3.097, 13.327], [5.182, 1.623, 12.296], [4.634, 6.289, 14.296], [0.049, 9.784, 14.736], [8.607, 10.381, 15.479], [5.881, 4.694, 15.157], [6.405, 0.062, 15.984], [9.552, 1.289, 16.564], [9.072, 7.742, 18.423], [2.039, 4.846, 14.999], [8.334, 4.968, 12.569], [2.004, 0.794, 16.5], [8.59, 8.303, 15.912], [0.452, 5.102, 13.829], [2.64, 2.694, 15.563], [2.011, 6.24, 17.581]]}, "structure_after_r2SCAN": {"cell_angstrom": [10.5, 10.5, 29.0], "elements": "O O O O O O O O Si O Si O O O Si O Si O O Si O Si O O Si Si Si O O O Si O O O Si O Si O O O Si O O O O O O O O Si Si Si Si O Si O O O O Si O O Si O Si O Si O O O Si Si Hf O O Hf Hf O O O O Hf O O O O O Hf O Hf O O O O Hf O O Hf O Hf O Hf O O O O O O Hf O O O O Hf Hf Hf O Hf O O Hf O O O Hf O Hf O O O Hf Hf O O Hf O Hf O O O Hf O Hf O Sc O Gd Sc Sc O O O Sc Sc O O O O O O O Sc Gd O", "tags": "00101010110110110010100000011110010101010110100010100010111100111010101121212222121221211112112121121212221122221211212211212212212211211112121111111111111111111111", "positions_angstrom": [[5.346, 7.885, 5.613], [6.791, 5.822, 6.013], [6.673, 8.588, 9.579], [0.037, 2.566, 6.829], [6.547, 6.784, 12.196], [3.437, 4.273, 8.247], [9.935, 4.745, 9.813], [1.665, 0.792, 5.86], [3.551, 8.839, 11.32], [6.07, 0.558, 10.124], [1.586, 2.216, 6.623], [7.338, 5.109, 10.088], [10.071, 8.022, 10.978], [2.336, 8.826, 7.359], [7.229, 10.167, 9.444], [0.213, 10.47, 11.863], [7.77, 0.373, 6.461], [4.191, 5.452, 5.989], [5.86, 4.255, 12.06], [1.474, 7.513, 7.835], [4.587, 3.327, 14.237], [8.383, 5.905, 6.283], [7.542, 0.557, 8.057], [5.347, 9.317, 7.809], [9.937, 8.491, 6.073], [5.214, 8.133, 8.924], [2.143, 9.734, 5.998], [0.188, 3.593, 12.184], [4.427, 8.318, 12.531], [1.546, 7.173, 9.387], [9.458, 9.472, 11.509], [5.153, 6.782, 8.008], [8.458, 3.424, 8.148], [8.619, 9.147, 12.828], [2.932, 2.97, 9.062], [3.665, 10.429, 11.098], [5.375, 6.476, 6.411], [6.356, 8.613, 14.128], [8.534, 5.994, 7.908], [2.064, 8.326, 11.658], [9.028, 3.075, 6.65], [5.327, 8.364, 16.472], [9.414, 1.236, 13.691], [8.937, 9.77, 6.162], [1.096, 5.825, 11.531], [9.098, 7.178, 5.536], [3.725, 9.862, 5.557], [1.899, 6.135, 7.056], [8.606, 10.152, 10.296], [8.52, 4.809, 9.018], [5.542, 7.466, 13.303], [2.922, 4.879, 6.817], [5.168, 9.394, 6.18], [10.449, 7.977, 7.527], [5.656, 9.513, 15.346], [0.84, 8.941, 5.294], [4.026, 8.099, 9.958], [1.773, 1.286, 13.733], [4.361, 10.299, 14.818], [0.377, 0.535, 13.4], [6.382, 10.398, 5.747], [2.355, 1.893, 8.009], [1.027, 7.354, 10.896], [4.078, 2.269, 9.938], [5.64, 2.978, 13.085], [8.192, 1.866, 5.953], [4.752, 1.108, 10.837], [2.261, 3.598, 6.025], [1.775, 3.555, 10.06], [8.988, 4.465, 5.798], [0.616, 4.357, 10.838], [7.068, 5.3, 11.697], [4.33, 2.524, 23.162], [10.078, 2.991, 18.461], [3.041, 4.278, 23.532], [3.373, 6.199, 15.795], [1.665, 4.276, 22.063], [0.542, 9.527, 21.766], [8.322, 6.02, 21.572], [8.317, 9.522, 21.571], [7.199, 3.94, 19.811], [4.327, 9.524, 23.163], [2.138, 2.748, 17.692], [5.796, 6.026, 21.765], [5.481, 7.775, 23.584], [9.746, 5.486, 16.943], [3.068, 9.525, 21.58], [8.141, 6.611, 16.911], [1.849, 4.28, 19.971], [9.218, 3.483, 16.741], [4.933, 2.403, 18.284], [8.286, 7.773, 23.524], [9.679, 0.493, 19.245], [2.444, 7.938, 15.464], [1.664, 7.778, 22.064], [7.285, 9.546, 18.024], [3.036, 0.775, 23.534], [5.732, 8.188, 18.492], [4.266, 4.666, 19.284], [4.332, 6.024, 23.16], [2.13, 0.913, 19.721], [6.916, 4.276, 22.058], [6.486, 6.345, 18.049], [10.727, 7.777, 23.588], [5.483, 4.275, 23.585], [3.038, 7.778, 23.536], [9.933, 3.767, 14.841], [7.066, 0.841, 19.885], [9.575, 9.524, 23.155], [3.072, 6.028, 21.579], [0.545, 2.527, 21.766], [5.791, 9.527, 21.768], [7.451, 6.287, 15.012], [9.577, 2.526, 23.156], [6.212, 0.798, 18.015], [0.822, 1.067, 17.885], [5.478, 0.776, 23.587], [3.151, 2.839, 19.371], [8.285, 0.778, 23.52], [10.725, 0.776, 23.584], [2.729, 6.05, 19.466], [4.636, 10.077, 18.626], [8.288, 4.278, 23.533], [7.017, 8.05, 20.013], [6.908, 0.777, 22.055], [8.319, 2.534, 21.572], [2.801, 9.399, 19.401], [0.548, 6.028, 21.771], [10.73, 4.274, 23.586], [1.347, 9.497, 18.004], [1.662, 0.776, 22.062], [9.577, 6.024, 23.158], [7.617, 2.263, 17.74], [1.682, 7.752, 19.992], [6.911, 7.776, 22.054], [4.73, 4.84, 16.523], [5.982, 4.27, 18.29], [4.024, 7.658, 19.273], [10.472, 6.771, 14.3], [3.07, 2.523, 21.581], [8.608, 9.227, 19.457], [5.793, 2.527, 21.767], [8.56, 2.275, 19.562], [7.038, 2.992, 13.935], [2.424, 9.894, 14.964], [7.399, 4.43, 16.684], [0.559, 7.626, 16.774], [8.668, 7.461, 13.927], [8.953, 3.14, 13.264], [5.253, 1.678, 12.252], [4.836, 6.345, 14.24], [0.327, 9.815, 14.515], [8.88, 10.421, 15.318], [6.129, 4.762, 15.083], [6.721, 0.162, 15.873], [9.828, 1.301, 16.456], [9.318, 7.787, 18.321], [2.238, 4.828, 14.931], [8.417, 5.045, 12.524], [2.12, 0.723, 16.342], [8.874, 8.342, 15.803], [0.643, 5.098, 13.779], [2.834, 2.624, 15.451], [2.277, 6.244, 17.508]]}, "run_times": ["melt and quench of 2 cells with the learned potential PET-MAD, 64 runs (164 atoms): 2,049 to 6,253 s each on 4 vCPUs (AMD EPYC, Intel Xeon).", "r²SCAN relaxation in VASP, 128 runs (164 atoms): 1,185 to 4,456 s each on 16 vCPUs (AMD EPYC, Intel Xeon).", "HSE06 single point in VASP, 4 runs (164 atoms): 1,251 to 1,996 s each on 16 vCPUs (AMD EPYC, Intel Xeon)."]}